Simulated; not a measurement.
{"formula": "YTeO3(NO3)", "space_group": "Cmce", "property": "Seebeck coefficient against doping and temperature", "of": {"carriers": "electrons"}, "method": {"name": "Boltzmann equation at a constant relaxation time, on HSE06's bands with spin–orbit coupling, as our own script fitted them to its levels and r²SCAN's", "program": "The DFT code and BoltzTraP2 26.3.1", "known_error": "In our only tests with gaps over 1 eV in r²SCAN, on three oxides and TiCoSb, whose gaps reach 2.2 eV, it fell short of all 14 measured coefficients, typically by a third. Our checks add no k-points between the lines that a note describes, so a value can occasionally be off by several times what they show, above all where many bands cross near an edge, as in a supercell."}, "notes": ["Each mass is that of one parabolic band with as many electrons and the same conductivity or Seebeck coefficient.", "The values without an axis are for grains of all orientations side by side.", "While one sign of carrier conducts, the coefficient depends on how the relaxation time changes with energy, and not on its length. The second set of values has scattering in proportion to the density of states, which in doped crystals missed measurements by more, nearly always falling short, and sometimes had the wrong sign.", "Doping only moves the Fermi level in the static crystal's bands, which is crude at 10²¹ per cm³. Phonon drag and polarons are left out, and whether the crystal can be so doped or so heated isn't calculated.", "The remaining notes are on the crystal's structure and ground state.", "The gap in r²SCAN+rVV10 is typically 20 to 30% too narrow, by our tests."], "caution": "Some of these results are doubtful; see the notes after them.", "values": {"net_doping_per_cm3": [1e+18, 1e+19, 1e+20, 1e+21], "seebeck_coefficient_microvolt_per_K": {"300 K": [-740, -542, -345, -160], "600 K": [-795, -596, -398, -198], "900 K": [-818, -619, -421, -220]}, "seebeck_coefficient_with_scattering_by_density_of_states_microvolt_per_K": {"300 K": [-669, -471, -277, -120], "600 K": [-784, -586, -388, -202], "900 K": [-824, -625, -427, -232]}, "seebeck_coefficient_by_axis_microvolt_per_K": {"a": {"300 K": [-716, -518, -321, -135], "600 K": [-779, -580, -382, -184], "900 K": [-811, -612, -414, -216]}, "b": {"300 K": [-758, -560, -366, -190], "600 K": [-814, -616, -417, -217], "900 K": [-827, -629, -430, -228]}, "c": {"300 K": [-746, -548, -351, -159], "600 K": [-791, -593, -394, -193], "900 K": [-814, -616, -417, -217]}}, "conductivity_over_relaxation_time_1e18_per_ohm_m_s": {"300 K": [0.0027, 0.027, 0.27, 2.3], "600 K": [0.0018, 0.018, 0.17, 1.6], "900 K": [0.0014, 0.013, 0.13, 1.3]}, "conductivity_over_relaxation_time_by_axis_1e18_per_ohm_m_s": {"a": {"300 K": [0.0025, 0.025, 0.24, 1.9], "600 K": [0.0014, 0.014, 0.14, 1.2], "900 K": [0.001, 0.01, 0.099, 0.91]}, "b": {"300 K": [0.002, 0.02, 0.2, 1.8], "600 K": [0.0015, 0.015, 0.15, 1.5], "900 K": [0.0013, 0.013, 0.13, 1.2]}, "c": {"300 K": [0.0037, 0.037, 0.36, 3.2], "600 K": [0.0024, 0.024, 0.23, 2.1], "900 K": [0.0018, 0.018, 0.18, 1.6]}}, "fermi_level_above_the_conduction_band_bottom_eV": {"300 K": [-0.16, -0.1, -0.04, 0.03], "600 K": [-0.38, -0.26, -0.14, -0.02], "900 K": [-0.62, -0.44, -0.26, -0.07]}, "conductivity_mass_in_electron_masses": {"300 K": [10, 10, 11, 12], "600 K": [16, 16, 16, 18], "900 K": [21, 21, 21, 22]}, "seebeck_mass_in_electron_masses": {"300 K": [6.7, 6.7, 6.8, 6.7], "600 K": [5.2, 5.1, 5.1, 4.7], "900 K": [4.1, 4.1, 4.1, 3.8]}, "highest_power_factor_over_relaxation_time_1e10_W_per_m_K2_s": {"300 K": 5.9, "600 K": 6.3, "900 K": 6.1}, "doping_at_that_power_factor_per_cm3": {"300 K": 8e+20, "600 K": 1e+21, "900 K": 1e+21}, "seebeck_coefficient_at_that_power_factor_microvolt_per_K": {"300 K": -175, "600 K": -198, "900 K": -220}, "gap_of_these_bands_eV": 4.21}, "structure": {"cell": {"a": 7.671, "b": 15.312, "c": 8.726}, "sites": [["Y", "8f", 0, 0.227, 0.0066], ["N", "8f", 0, 0.1015, 0.2616], ["Te", "8e", 0.25, 0.3952, 0.25], ["O", "8f", 0, 0.053, 0.3714], ["O", "8f", 0, 0.0761, 0.1249], ["O", "8f", 0, 0.1335, 0.8044], ["O", "8f", 0, 0.1859, 0.2783], ["O", "16g", 0.219, 0.1817, 0.5819]], "relaxed_in": "r²SCAN+rVV10", "starting_structure": "a calculated one from the Open Quantum Materials Database"}, "ground_state": {"method": "r²SCAN+rVV10", "program": "dft", "energy_above_hull_meV_per_atom": 20, "magnetic_order": "none"}, "notes_on_the_results": {"notes": ["The electrons are so heavy that they may hop rather than move in bands, which the calculation assumes.", "The bands are r²SCAN's, corrected by a fit to HSE06's own levels at 36 k-points. Near the edges the fit misses a point that is left out of it by about 7 meV, on average.", "The bands have a gap of 4.21 eV.", "Within 0.3 eV of their bottom, the conduction bands have minima at the zone-boundary point k = (0, 1, 0) (one valley), at the zone-boundary point k = (0, 1, 0) (one valley, 0.04 eV higher), at the zone-boundary point k = (0, 0, 0.5) (one valley, 0.09 eV higher), at a point near k = (0.13, 1, 0.31) (2 valleys, 0.20 eV higher) and further off at other points. Here k is in the reciprocal axes of the conventional cell. Valleys with a barrier of under 15 meV between them count as one. Where two bands cross, the interpolation can make the crossing look like a valley.", "The sums count the calculated bands' states within 1.2 eV of the band edges, with BoltzTraP2's limit on the Fermi function's argument (fd._FD_XMAX) set to 60. For the second set, our script finds the mean squared velocity at each energy in bins of 0.005 meV, on up to eight randomly shifted k-meshes.", "BoltzTraP2 interpolated the bands from 210 k-points that symmetry leaves distinct, and misses further points near the edges by about 1 meV. The crystal's lattice planes lie up to 8.7 Å apart, so each k-point near a band edge was put on a line of 12 across the zone, at right angles to those planes. As a check, the sums were repeated with lines of half as many, and with a Fourier series that is smoother from one line to the next, each time with other random shifts. That changes the given tables of Seebeck coefficients and conductivities by 3% or less, with a coefficient's size taken as at least 86 μV/K and at most 500.", "The highest power factor is sought among the dopings of 10¹⁷ to 10²¹ per cm³ that give the coefficient the carriers' own sign, and leave the Fermi level within 0.5 eV of the gap. At 600 and 900 K it is still rising at one of those limits."]}, "run_times": {"this_property": ["r²SCAN single point (36 atoms, 3×3×3 k-mesh): 18 s on 4 vCPUs (AMD EPYC).", "r²SCAN single point (36 atoms, 90 k-points): 21 s on 16 vCPUs (AMD EPYC).", "r²SCAN single point with band energies (36 atoms, 3×3×3 k-mesh, bands at 50 k-points): 17 s on 16 vCPUs (AMD EPYC).", "r²SCAN single point with band energies (36 atoms, 3×3×3 k-mesh, bands at 4 k-points): 17 s on 4 vCPUs (AMD EPYC).", "r²SCAN+SOC single point with band energies, 4 runs (36 atoms, 3×3×3 k-mesh): from 35 s (bands at 6 k-points) to 86 s (bands at 38 k-points) on 16 vCPUs (Intel Xeon), summing to 4.1 min.", "Gaussian-process model of a hybrid's correction to the bands, 3 runs: 1 to 2 s each on 4 vCPUs (AMD EPYC), summing to 4 s.", "HSE06+SOC single point with band energies, 5 runs (36 atoms, 12 k-points, bands at 6 k-points, light settings): 2.6 to 4.0 min each on 32 vCPUs (Intel Xeon), summing to 15 min.", "r²SCAN+SOC single point with band energies, 3 runs (36 atoms, 3×3×3 k-mesh): from 3.1 min to 6.0 min (both of those: bands at 54 k-points) on 16 vCPUs (Intel Xeon), summing to 13 min.", "BoltzTraP2, band interpolation and Boltzmann transport, 3 runs (36 atoms, 13 bands): from 12 s (210 irreducible k-points) to 16 s (109 irreducible k-points) on 4 vCPUs (AMD EPYC), summing to 40 s.", "BoltzTraP2, band interpolation and search for valleys (36 atoms, 13 bands, 53 irreducible k-points): 2 s on 4 vCPUs (AMD EPYC).", "Together these used 13 vCPU-hours."]}}